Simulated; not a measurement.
{"formula": "Co7(HPO4)4(PO4)2", "space_group": "P-1", "property": "altermagnetism and spin splitting", "method": {"name": "r²SCAN+U (U = 2.3 eV on Co)", "program": "dft", "known_error": "Its classing of a given order agreed with a second analysis for all 137 antiferromagnets in our tests, so it is as sure as the calculated order and structure."}, "notes": ["These values belong to the calculated collinear order, which may well not be the real one, and another order would have others.", "The remaining notes are on the crystal's structure and ground state.", "In our tests on oxides, the gap in r²SCAN with a U missed measured ones by 0.5 eV on average, and was about as often too wide as too narrow.", "r²SCAN+U can choose the wrong magnetic order, or give one to a crystal that really has none."], "structure": {"cell": {"a": 6.472, "b": 7.876, "c": 9.513, "alpha": 104.54, "beta": 109.31, "gamma": 101.13}, "sites": [["Co", "1a", 0, 0, 0], ["Co", "2i", 0.0522, 0.7128, 0.5136], ["Co", "2i", 0.2881, 0.8135, 0.2862], ["Co", "2i", 0.3867, 0.4594, 0.1098], ["H", "2i", 0.1789, 0.8742, 0.8089], ["H", "2i", 0.371, 0.4201, 0.5619], ["P", "2i", 0.0843, 0.5799, 0.827], ["P", "2i", 0.2262, 0.1445, 0.7794], ["P", "2i", 0.4115, 0.2316, 0.3722], ["O", "2i", 0.0158, 0.1701, 0.6635], ["O", "2i", 0.0522, 0.5435, 0.653], ["O", "2i", 0.1075, 0.7835, 0.9038], ["O", "2i", 0.1264, 0.543, 0.1658], ["O", "2i", 0.207, 0.9323, 0.727], ["O", "2i", 0.2249, 0.1868, 0.9466], ["O", "2i", 0.2585, 0.0509, 0.2388], ["O", "2i", 0.274, 0.2961, 0.4768], ["O", "2i", 0.3025, 0.5355, 0.9119], ["O", "2i", 0.3794, 0.7966, 0.5109], ["O", "2i", 0.4492, 0.2435, 0.7732], ["O", "2i", 0.4795, 0.3855, 0.3121]], "relaxed_in": "r²SCAN+U (U = 2.3 eV on Co)", "starting_structure": "a measured one from the Crystallography Open Database"}, "values": {"is_altermagnet": false, "largest_spin_moment_within_a_sphere_μB": 2.65}, "ground_state": {"method": "r²SCAN+U", "program": "dft", "energy_above_hull_meV_per_atom": 0, "magnetic_order": "antiferromagnetic"}, "notes_on_the_results": {"notes": ["In the calculated order, spins are parallel out to 3.17 Å, and opposed in all of the Co2–Co3 pairs at 3.20 Å and in none of the Co2–Co2 pairs at 3.22 Å. An element's sites are numbered as they come in the structure. The real crystal's pattern can be another.", "It isn't an altermagnet, since a translation takes one spin's atoms to the other's, which makes the two spins' bands the same at every k-point. None of the orders that were searched is one."]}}